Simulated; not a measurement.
{"property": "capture of carriers at a defect's level", "host": "Hf₀.₅Zr₀.₅O₂ in hafnia's polar orthorhombic form, with Hf and Zr in alternate (001) planes", "formula": "HfZrO4", "space_group": "Pc", "defect": "La on a site of Hf", "symbol": "La_Hf", "level": "(0/-1)", "series": ["Capture at the levels of La_Hf in Hf₀.₅Zr₀.₅O₂ in hafnia's polar orthorhombic form, with Hf and Zr in alternate (001) planes", "Capture at the (0/-1) level of La_Hf in Hf₀.₅Zr₀.₅O₂ in hafnia's polar orthorhombic form, with Hf and Zr in alternate (001) planes, alone and with a neighbouring defect", "Capture at the (0/-1) level of defects on a site of Hf in Hf₀.₅Zr₀.₅O₂ in hafnia's polar orthorhombic form, with Hf and Zr in alternate (001) planes", "Capture at the (0/-1) level of La on a cation's site, in several hosts"], "method": "Every value is calculated by DFT, and not measured, in our plane-wave PAW DFT code. Each is under its method's name: the screened hybrid HSE06; DD-r²SCAN, which is r²SCAN with a share of 1/ε∞ = 0.205 of unscreened exact exchange; the middle-range hybrid HISS; or plain r²SCAN, whose gap is too narrow. The cell has 144 sites, on r²SCAN's lattice, with one mean-value k-point and smooth cutoffs centred on 510 eV (HSE06 and HISS) and 540 eV (DD-r²SCAN and r²SCAN). Each charge's start came from a search of many sites, shapes and spins in r²SCAN and HSE06, on an earlier build. HSE06 relaxed those starts. To find two states that a downhill path joins, one charge's structure is then given the other charge and relaxed. Each method relaxed both states at those spins, and followed each along the line through the minima, with closed shells kept unpolarised. Lower electronic states were searched for at both minima's structures, and not at the other points. The points take a looser SCF tolerance than the default, which moved a test's energy by under 0.2 meV. Where the carrier leaves its orbital on the defect, the difference of the two curves is extended as a straight line. Levels have Kumagai and Oba's correction (Phys. Rev. B 89, 195205), and count from that method's own band edges. The ions beyond the cell are added, as a second vibration that a point charge displaces, to the relaxation energies, Huang–Rhys factors, light, barriers and cross-sections. Cross-sections follow Alkauskas, Yan and Van de Walle (Phys. Rev. B 90, 075202), on each method's anharmonic curves. All take HSE06's electron–phonon coupling with the bands within 26 meV of the edge, uncorrected for the cell's charge, and a point charge's Sommerfeld factor at HSE06's harmonic mean mass. That analysis is by our own code. There is no spin–orbit coupling, dispersion term, vibrational entropy or narrowing of the gap by vibrations.", "lab_check": {"result": "This kind missed most of the marks that were set before it was compared with measurements. Only its levels passed. The figures are HSE06's, mostly for Si, Ge and GaN, and no gate oxide or silicon nitride was checked.", "levels": "Passed in HSE06 and DD-r²SCAN, and missed in the other two. 55 of 57 were found, and missed by 0.13 eV on average (10% of the gap), and by up to 0.67. DD-r²SCAN's missed by 0.13, HISS's by 0.18 and r²SCAN's by 0.28. Differences within a host missed by 0.14 eV, which is 90% of their mean size, though those over 0.2 eV had the right sign in 93% of pairs. The only three in oxides (Ga₂O₃ and ZnO) were all about 0.4 eV too shallow (34 to 71% of their depth). HSE06's gaps of GaN and AlN are 8% too narrow, and the other hybrids' 5 to 16% too wide. Oxides' gaps may be further off.", "relaxation_energies": "Missed. 20 were too large by 0.17 eV on average (53% of the measured mean), as an offset and not a factor, and the other hybrids' were larger still. In GaN about 0.07 eV of that comes from how the measured ones are defined. Changes within a host were good to 28%, and those over 0.1 eV had the right sign in 96% of pairs. Ten phonon energies were 37% too low, largely as they leave out the ions beyond the cell.", "light": "Missed. All 16 energies were too low, by 0.45 eV on average (17%; DD-r²SCAN's missed by 12% and HISS's by 11%) and by up to 1.3 in ZnO, though changes over 0.2 eV within a host all had the right sign. Ten widths in GaN were within 11% on average, but their order was unreliable.", "cross_sections": "Missed badly. 30 of 44 got a value. The 16 that release under three times their relaxation energy were off by a median factor of 10, and by up to 10⁵. The other 14 were off by a median factor of about 6,000, and by up to 10¹⁰ or more, nearly all too low, as were all 7 at attractive centres.", "barriers": "Missed. The cross-sections' own had a value for only 11, which missed by 0.02 eV on average, or as much as their size. Of the 16 classical barriers on the curves, 8 were under 0.1 eV, and the rest were 0.12 to 2.3 eV. So a high barrier or a small cross-section here doesn't show that the real capture is slow."}, "known_error": "A random sample, of 69 levels of 25 defects, was repeated in HSE06 in a cell about twice as large, at one k-point. In gaps over 2 eV the levels moved by 0.3% of the gap on average, the relaxation energies by 1.5% of their mean and the barriers by 5% of theirs. In narrower gaps those were 1.3%, 7% and 27%, the last mostly in a few cases. Cross-sections typically moved under twofold, but at worst by over 10⁵ (in Ge). By the later, fuller set of those repeats, about one in nine distances between the minima, and one in seven Huang–Rhys factors, moved by 10% or more. Searching 26 crossings in all coordinates changed their barriers by about 20% of their mean, and lowered 5 by over 0.1 eV. In a small cell, VASP's HSE06 repeated 172 sums of the two relaxation energies to 0.3% of their mean in the wider gaps, and to 0.5% in the narrower. In one more it ended in another electronic state, and was 55% higher. A barrier that rests on an extended curve is rough. Searching 61 defects again, with three times the random moves, found a lower state at 7 of their 183 stable charges (4%).", "definitions": "Q is the mass-weighted distance along the straight line from the higher charge's minimum (x = 0) to the lower's (x = 1). A charge's relaxation energy is its energy at the other's structure above its own minimum. Its phonon energy is from the cell's curvature along Q about that minimum, and its Huang–Rhys factor counts the phonons in its relaxation. A barrier on the curves is the least classical energy at which the two states meet, with the carrier at its band's edge. Tunnelling or a crossing off the line can make a real activation energy far lower, and a repulsive centre's field adds to it. Marcus's is (released − λ)²/4λ, for the mean relaxation energy λ, where the two are within twofold. A capture is inverted if it releases more than the final charge's relaxation energy. Light's energies are vertical ones, between the level and that band's edge. They're given where they lie in the gap and both charges keep the carrier on the defect, and don't show that it glows. A width is at half height, for a Gaussian. It takes one vibration along the line for all those in the cell, and so is narrower than they would give wherever soft and stiff ones both take part. A cross-section is for direct capture by many phonons alone, into one final structure, and is the coefficient over √(3kT/m), with the density-of-states mass. It leaves out capture through excited or hydrogen-like states, other vibrations, Auger capture and light, so a real one can be far larger. The carrier is taken to be in its band, though many oxides trap holes by themselves. A host's atom between the sites, with an empty site beside it, has sometimes just swung aside by about 1 Å, with its bonds whole. A small v is a vacancy.", "notes_with_values_in_HSE06_unless_they_name_another_method": ["In this host HSE06 traps a hole with no defect, about 0.35 eV from its band's edge. So a defect binds one only by as much as its level is deeper than that.", "Some of these results are doubtful; see the notes after them."], "band_gap_eV": {"HSE06": 5.62, "DD-r²SCAN": 6.33, "HISS": 6.49, "r²SCAN": 4.47}, "level_above_valence_band_eV": {"HSE06": 0.75, "DD-r²SCAN": 1.11, "HISS": 1.17, "r²SCAN": 0.16}, "distance_between_the_minima_u½Å": {"HSE06": 3.19, "DD-r²SCAN": 3.28, "HISS": 3.42, "r²SCAN": 2.8}, "longest_move_of_an_atom_Å": {"HSE06": 0.23, "DD-r²SCAN": 0.22, "HISS": 0.19, "r²SCAN": 0.19}, "part_of_each_relaxation_energy_from_ions_beyond_the_cell_eV": 0.29, "states": [{"charge": 0, "net_spin_μB": 1, "structure_in_HSE06": "One La lies on a 7-fold site of Hf, with 8 O at 2.22 to 3.03 Å.", "relaxation_is_a_rough_one_from_an_extended_curve_in": "HSE06, DD-r²SCAN and r²SCAN", "relaxation_energy_eV": {"HSE06": 1.06, "DD-r²SCAN": 1.15, "HISS": 1.28, "r²SCAN": 0.73}, "phonon_energy_meV": {"HSE06": 28, "DD-r²SCAN": 28, "HISS": 28, "r²SCAN": 24}, "Huang_Rhys_factor": {"HSE06": 32.0, "DD-r²SCAN": 35.0, "HISS": 39.0, "r²SCAN": 22.0}}, {"charge": -1, "net_spin_μB": 0, "structure_in_HSE06": "One La lies on a 7-fold site of Hf, with 8 O at 2.23 to 2.98 Å.", "relaxation_energy_eV": {"HSE06": 1.44, "DD-r²SCAN": 1.44, "HISS": 1.48, "r²SCAN": 1.12}, "phonon_energy_meV": {"HSE06": 30, "DD-r²SCAN": 30, "HISS": 30, "r²SCAN": 29}, "Huang_Rhys_factor": {"HSE06": 42.0, "DD-r²SCAN": 42.0, "HISS": 44.0, "r²SCAN": 32.0}}], "electron_capture": {"reaction": "La_Hf(0) + e⁻ → La_Hf(-1)", "centre": "neutral", "energy_released_eV": {"HSE06": 4.87, "DD-r²SCAN": 5.22, "HISS": 5.33, "r²SCAN": 4.31}, "Marcus's_barrier_eV": {"HSE06": "over 2.5", "DD-r²SCAN": "over 2.5", "HISS": "over 2.5", "r²SCAN": "over 2.5"}, "emitted_light_eV": {"HSE06": 3.43, "DD-r²SCAN": 3.78, "HISS": 3.84, "r²SCAN": 3.19}, "its_width_at_0_K_eV": {"HSE06": 0.6, "DD-r²SCAN": 0.59, "HISS": 0.57, "r²SCAN": 0.56}, "doubts_on_the_cross_section": "In HSE06 the capture releases over three times its relaxation energy, where one vibration gives far too little, and other routes usually take over.", "direct_multiphonon_cross_section_at_300_K_cm²": {"HSE06": "under 1e-24", "DD-r²SCAN": "under 1e-24", "HISS": "under 1e-24", "r²SCAN": "under 1e-24"}, "in_HSE06": {"coupling_eV_per_u½Å": 0.012, "coupling_taken_at": "La_Hf(0)", "Sommerfeld_factor_at_300_K": 1.0}}, "hole_capture": {"reaction": "La_Hf(-1) + h⁺ → La_Hf(0)", "centre": "attractive", "energy_released_eV": {"HSE06": 0.75, "DD-r²SCAN": 1.11, "HISS": 1.17, "r²SCAN": 0.16}, "barrier_rests_on_an_extended_curve_in": "HSE06, DD-r²SCAN and r²SCAN", "barrier_on_the_curves_eV": {"HSE06": 0.03, "DD-r²SCAN": 0.0, "HISS": 0.0}, "Marcus's_barrier_eV": {"HSE06": 0.05, "DD-r²SCAN": 0.01, "HISS": 0.01, "r²SCAN": 0.16}, "absorbed_light_that_frees_the_carrier_eV": {"HSE06": 2.19, "DD-r²SCAN": 2.55, "HISS": 2.65, "r²SCAN": 1.28}, "doubts_on_the_cross_section": "A value over 1.7e-14 cm² passes what s-wave scattering allows at 300 K, so it only shows that the capture is very fast.", "direct_multiphonon_cross_section_at_300_K_cm²": {"HSE06": 1.7e-13, "DD-r²SCAN": 4.8e-13, "HISS": 4.9e-13, "r²SCAN": 4.3e-15}, "its_range_among_the_hybrids_in_decades": 0.5, "in_HSE06": {"coupling_eV_per_u½Å": 0.04, "coupling_taken_at": "La_Hf(0)", "Sommerfeld_factor_at_300_K": 9.0, "coefficient_at_300_K_cm³_per_s": 1.3e-06, "cross_section_cm²": {"150 K": 3.1e-13, "450 K": 1.2e-13}, "its_activation_energy_near_300_K_eV": -0.02}}, "agreement_between_methods": {"the_level_lies": {"in the gap's lower half": "HSE06, DD-r²SCAN, HISS and r²SCAN"}, "the_lower_barrier_on_the_curves_is": {"the hole's": "HSE06, DD-r²SCAN, HISS and r²SCAN"}, "the_electron's_capture_is": {"inverted": "HSE06, DD-r²SCAN, HISS and r²SCAN"}, "the_hole's_capture_is": {"not inverted": "HSE06, DD-r²SCAN, HISS and r²SCAN"}, "range_of_λ_among_the_hybrids_as_percent_of_its_mean": 10}, "atoms_in_HSE06": {"orbital_that_takes_the_carrier": "By Löwdin's projections at x = 0.5 and one k-point, which can make like atoms differ, it has 45% on O10 (mostly p) and 31% on O7 (mostly p), and 11% on the half of the atoms that is furthest from the defect.", "bonds_and_near_distances_that_change_most_Å_from_0_to_-1": ["O7–O10 2.29 → 2.65", "O7–La1 2.514 → 2.375", "Zr1–O10 2.265 → 2.131", "O10–Hf2 2.129 → 2.036", "O8–La1 3.408 → 3.497", "O11–Hf1 2.141 → 2.229", "Hf2–O12 2.157 → 2.236"], "columns": "atom | place at x = 0, in Å from the defect's middle | move to x = 1, in Å | moments at x = 0 and 1, in μB | Bader charges likewise", "nearest_atoms": ["La1 | 0.00 0.00 0.00 | -0.03 0.01 0.02 | 0.02 0.00 | 2.19 2.19", "O1 | -0.89 1.84 -0.86 | -0.04 -0.01 -0.03 | 0.00 0.00 | -1.36 -1.36", "O2 | -1.43 -1.20 1.34 | -0.02 -0.02 0.03 | 0.01 0.00 | -1.36 -1.37", "O3 | 0.67 0.98 2.05 | -0.01 -0.01 0.03 | 0.00 0.00 | -1.35 -1.35", "O4 | 1.25 -1.53 -1.36 | -0.03 -0.02 0.01 | 0.00 0.00 | -1.39 -1.39", "O5 | -1.64 -1.19 -1.35 | -0.01 -0.01 0.00 | 0.00 0.00 | -1.37 -1.38", "O6 | 1.39 -1.50 1.34 | -0.01 0.00 0.01 | 0.00 0.00 | -1.37 -1.37", "O7 | 2.15 1.01 -0.81 | -0.23 0.02 -0.04 | 0.37 0.00 | -1.14 -1.36", "O8 | 0.61 0.92 -3.23 | -0.02 0.02 -0.07 | 0.01 0.00 | -1.37 -1.37", "Hf1 | 2.70 2.77 0.03 | 0.03 -0.12 -0.06 | -0.01 0.00 | 2.76 2.76", "O9 | -1.53 4.12 -1.30 | -0.01 0.01 0.00 | 0.00 0.00 | -1.38 -1.38", "O10 | 4.37 1.56 -0.75 | 0.13 0.08 0.01 | 0.53 0.00 | -1.04 -1.38", "Hf2 | 5.36 -0.17 -0.01 | -0.02 0.10 -0.02 | 0.00 0.00 | 2.78 2.77", "O11 | 3.96 4.01 1.24 | 0.00 -0.01 0.00 | 0.00 0.00 | -1.39 -1.39", "Zr1 | 5.01 2.64 -2.63 | 0.01 -0.03 0.07 | 0.01 0.00 | 2.73 2.73", "O12 | 6.59 -1.44 1.23 | 0.01 0.01 0.00 | 0.00 0.00 | -1.38 -1.39", "O13 | 7.00 0.95 -0.77 | 0.08 -0.02 0.00 | 0.03 0.00 | -1.37 -1.38"]}, "curves_in_HSE06": {"columns": "x | Q in u½Å | the cell's energy in eV above its own minimum, of La_Hf(0) | of La_Hf(-1). Brackets mark a point that the curve leaves out, as one charge's electrons are changing their state there or before it, and a dash one that wasn't obtained.", "points": ["-1.13 | -3.60 | 1.426 | 5.670", "-0.77 | -2.45 | 0.622 | 3.815", "-0.40 | -1.27 | 0.158 | 2.327", "0.00 | 0.00 | 0.000 | 1.158", "0.25 | 0.80 | 0.056 | 0.642", "0.50 | 1.59 | 0.213 | 0.282", "0.75 | 2.39 | 0.448 | 0.070", "1.00 | 3.19 | (0.680) | 0.000", "1.35 | 4.31 | (0.824) | 0.136", "1.74 | 5.56 | – | 0.596", "2.14 | 6.83 | – | 1.398", "2.56 | 8.17 | – | 2.599"]}, "host_crystal": {"primitive_cell_Å": ["0.0000 5.0511 0.0000", "-0.0077 0.0000 5.0781", "5.2654 0.0000 -0.0080"], "supercell_matrix": [[-2, 1, -1], [1, -2, -1], [-1, -2, 1]], "nearest_image_Å": 12.5, "means_over_directions_in_r²SCAN": {"optical_permittivity": 4.88, "static_permittivity": 23.6, "mean_longitudinal_optical_phonon_meV": 83}, "masses_of_one_band_and_valley_in_HSE06": {"electron": {"density_of_states": 1.8, "harmonic_mean": 1.8}, "hole": {"density_of_states": 2.5, "harmonic_mean": 1.7}}}, "notes_on_the_results": {"notes_with_values_in_HSE06_unless_they_name_another_method": ["The search for starts, in HSE06 or r²SCAN, met a state well under its own lowest La_Hf(0), at this charge or another, in which the host had rearranged further or another defect had formed. That state wasn't taken as a start."]}, "run_times": ["HSE06 relaxation and search for lower electronic states in our DFT code, 3 runs (144 atoms): 27 to 33 s each on one H100.", "HSE06 in our DFT code: both charges' relaxations, the points of both curves, and the searches for lower electronic states (144 atoms): 201 s on one H100.", "HSE06 relaxation of the perfect supercell, and band edges in the primitive cell, in our DFT code (144 atoms): 24 s on one H200.", "HSE06 electron–phonon couplings with the band edges in our DFT code (144 atoms): 170 s on one H100.", "DD-r²SCAN in our DFT code: both charges' relaxations, the points of both curves, and the searches for lower electronic states (144 atoms): 265 s on one H100.", "DD-r²SCAN relaxation of the perfect supercell, and band edges in the primitive cell, in our DFT code (144 atoms): 24 s on one H200.", "HISS in our DFT code: both charges' relaxations, the points of both curves, and the searches for lower electronic states (144 atoms): 324 s on one H100.", "HISS relaxation of the perfect supercell, and band edges in the primitive cell, in our DFT code (144 atoms): 34 s on one H200.", "r²SCAN in our DFT code: both charges' relaxations, the points of both curves, and the searches for lower electronic states (144 atoms): 1,046 s on 32 vCPUs (AMD EPYC 9755).", "r²SCAN relaxation of the perfect supercell, and band edges in the primitive cell, in our DFT code (144 atoms): 17 s on 32 vCPUs (AMD EPYC)."]}